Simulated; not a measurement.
{"formula": "La3Au4Zn4", "space_group": "Immm", "property": "surface energy and work function", "of": {"face": "(0 0 1)", "terminations": ["La, with 2 Zn at 0.56 Å beneath it as cut", "LaAu2, with La at 1.96 Å beneath it as cut"]}, "method": {"name": "r²SCAN on a slab", "program": "dft", "known_error": "In our r²SCAN tests, work functions were 0.2 eV too low on average and up to 0.7 (37 faces of 16 crystals), and five elements' mean surface energies within 21% of measurement; compounds' are untested."}, "notes": ["The surface stress is rough: in our test on one face of a metal, it went from 0.8 to 1.9 N/m with the mesh and the thickness.", "The cut breaks 15.5 La–Au (3.19 to 3.28 Å), 12.4 La–Zn (3.62 Å), 6.2 Au–Zn (2.66 Å) and 3.1 La–La (3.93 Å) bonds per nm², for the two new faces together.", "The slab's two sides differ, so its energy and stress are their means, and any pair of numbers is in the order of the terminations.", "The slab is bare and stoichiometric. A learned potential (PET-OMat) chose its cut and starting positions, from which r²SCAN relaxed it, with its middle held. A reconstruction may have been missed, and no other thickness was tried.", "The values leave out spin–orbit coupling."], "values": {"mean_surface_energy_J_per_m2": 1.04, "work_function_eV": [2.83, 3.55], "mean_tensile_surface_stress_averaged_over_directions_N_per_m": 0.6, "outer_atoms_move_out_from_slab_middle_A": [{"La": -0.11}, {"La": -0.21, "Au": -0.09}]}, "structure": {"cell": {"a": 4.405, "b": 7.321, "c": 14.788}, "sites": [["La", "2a", 0, 0, 0], ["La", "4j", 0.5, 0, 0.3672], ["Au", "4h", 0, 0.197, 0.5], ["Au", "4i", 0, 0, 0.2158], ["Zn", "8l", 0, 0.314, 0.3294]], "relaxed_in": "r²SCAN", "starting_structure": "a calculated one from the Alexandria database", "slab": {"atoms": 22, "thickness_A": 14.8, "surface_cell": {"a": 4.41, "b": 7.32, "gamma": 90.0}}}, "ground_state": {"method": "r²SCAN", "program": "dft", "energy_above_hull_meV_per_atom": 4, "magnetic_order": "none"}, "notes_on_the_results": {"notes": ["Another cut of this face gives 1.03 J/m²."]}, "run_times": {"this_property": ["The learned potential PET-OMat, first guess at the structure, which DFT may not use (11 atoms): 11 s on 4 vCPUs (AMD EPYC).", "The learned potential PET-OMat, screening and relaxations of candidate slabs, 4 runs (at most 112 atoms): from 33 s (1 face) to 5.3 min (13 faces) on 16 vCPUs, summing to 7.2 min.", "r²SCAN relaxation in a fixed cell, 4 runs (cell with vacuum): from 22 s (22 atoms, 45 k-points, 4 steps) to 1.7 min (55 atoms, 15 k-points, 5 steps) on 16 vCPUs (Intel Xeon), summing to 3.7 min.", "r²SCAN single point, 7 runs: from 43 s (22 atoms, 104 k-points, cell with vacuum) to 95 s (55 atoms, 32 k-points, cell with vacuum) on 16 vCPUs (Intel Xeon), summing to 7.2 min.", "Together these used 4.8 vCPU-hours.", "These runs were for 4 cuts of its faces together."]}}